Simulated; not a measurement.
{"formula": "Tl2Ta2(HP5O16)(PO4)2", "space_group": "P2_1/m", "property": "electric field gradients and quadrupole couplings", "method": {"name": "r²SCAN", "program": "dft", "known_error": "In our tests on 74 crystals, 83 quadrupole couplings of various elements lay typically 10% from the measured ones, and within 25% four times in five, though small ones can be far off."}, "notes": ["The gradients are for atoms at rest. Vzz is the tensor's principal value of largest size. A coupling is the size of eQVzz/h, for the isotope's tabulated quadrupole moment Q (Stone, IAEA, INDC(NDS)-0833, 2021). A site's number counts its element's sites in the structure's order.", "Spin–orbit coupling is left out, which can move the gradients at and beside Tl and Ta. In our tests it moved some heavy elements' by next to nothing, and Bi's in Bi₂Se₃ by over half.", "We haven't compared a gradient at Tl1 and Tl2 with measurement, so the known error doesn't cover it.", "Our tests had no ²H. Where water or a CH₃, NH₃ or NH₄ group turns, a measured coupling is an average, and can be far smaller.", "The remaining notes are on the crystal's structure and ground state.", "In a wide-gap oxide of Ti, V, Nb, Ta, Mo or W, the gap in r²SCAN is typically 0 to 15% below the measured edge of absorption, by our tests."], "caution": "Some of these results are doubtful; see the notes after them.", "structure": {"cell": {"a": 5.158, "b": 18.541, "c": 10.834, "beta": 95.78}, "sites": [["Tl", "2e", 0.1781, 0.25, 0.225], ["Tl", "2e", 0.7328, 0.25, 0.4788], ["Ta", "4f", 0.1943, 0.5237, 0.3043], ["H", "2e", 0.1789, 0.25, 0.7724], ["P", "2e", 0.6138, 0.25, 0.8297], ["P", "4f", 0.175, 0.6262, 0.0346], ["P", "4f", 0.2672, 0.0978, 0.5441], ["P", "4f", 0.3368, 0.5849, 0.7985], ["O", "2e", 0.3571, 0.25, 0.745], ["O", "2e", 0.8457, 0.25, 0.7608], ["O", "4f", 0.0203, 0.0936, 0.6151], ["O", "4f", 0.0624, 0.1598, 0.0243], ["O", "4f", 0.1155, 0.5343, 0.7451], ["O", "4f", 0.1459, 0.578, 0.1466], ["O", "4f", 0.2512, 0.0303, 0.4574], ["O", "4f", 0.2926, 0.1662, 0.4773], ["O", "4f", 0.3123, 0.6604, 0.7568], ["O", "4f", 0.3292, 0.5774, 0.9467], ["O", "4f", 0.3998, 0.6831, 0.0801], ["O", "4f", 0.4065, 0.0469, 0.2215], ["O", "4f", 0.4995, 0.0818, 0.6442]], "relaxed_in": "r²SCAN", "starting_structure": "a calculated one from the Materials Project"}, "values": {"sites": {"Tl1": {"Vzz_1e21_V_per_m2": -4.38, "asymmetry": 0.91}, "Tl2": {"Vzz_1e21_V_per_m2": -7.39, "asymmetry": 0.47}, "Ta": {"Vzz_1e21_V_per_m2": -3.19, "asymmetry": 0.82, "isotope": "181Ta", "quadrupole_coupling_size_MHz": 245, "highest_NQR_line_MHz": 48.7}, "H": {"Vzz_1e21_V_per_m2": 3.04, "asymmetry": 0.06, "isotope": "2H", "quadrupole_coupling_size_MHz": 0.21, "highest_NQR_line_MHz": 0.161}, "P1": {"Vzz_1e21_V_per_m2": -6.04, "asymmetry": 0.21}, "P2": {"Vzz_1e21_V_per_m2": -6.68, "asymmetry": 0.41}, "P3": {"Vzz_1e21_V_per_m2": -5.65, "asymmetry": 0.14}, "P4": {"Vzz_1e21_V_per_m2": -6.15, "asymmetry": 0.61}, "O1": {"Vzz_1e21_V_per_m2": 13.5, "asymmetry": 0.57, "Vzz_axis": "at 27° to the line to its nearest atom, an H", "isotope": "17O", "quadrupole_coupling_size_MHz": 8.35, "highest_NQR_line_MHz": 2.37}, "O2": {"Vzz_1e21_V_per_m2": 8.18, "asymmetry": 0.14, "Vzz_axis": "towards a neighbouring P", "isotope": "17O", "quadrupole_coupling_size_MHz": 5.06, "highest_NQR_line_MHz": 1.51}, "O3": {"Vzz_1e21_V_per_m2": 9.44, "asymmetry": 0.07, "Vzz_axis": "towards a neighbouring P", "isotope": "17O", "quadrupole_coupling_size_MHz": 5.84, "highest_NQR_line_MHz": 1.75}, "O4": {"Vzz_1e21_V_per_m2": 7.43, "asymmetry": 0.07, "Vzz_axis": "towards a neighbouring P", "isotope": "17O", "quadrupole_coupling_size_MHz": 4.6, "highest_NQR_line_MHz": 1.38}, "O5": {"Vzz_1e21_V_per_m2": 10.0, "asymmetry": 0.06, "Vzz_axis": "towards a neighbouring P", "isotope": "17O", "quadrupole_coupling_size_MHz": 6.19, "highest_NQR_line_MHz": 1.86}, "O6": {"Vzz_1e21_V_per_m2": 10.3, "asymmetry": 0.06, "Vzz_axis": "towards a neighbouring P", "isotope": "17O", "quadrupole_coupling_size_MHz": 6.35, "highest_NQR_line_MHz": 1.9}, "O7": {"Vzz_1e21_V_per_m2": 9.71, "asymmetry": 0.01, "Vzz_axis": "towards a neighbouring P", "isotope": "17O", "quadrupole_coupling_size_MHz": 6.01, "highest_NQR_line_MHz": 1.8}, "O8": {"Vzz_1e21_V_per_m2": 7.47, "asymmetry": 0.22, "Vzz_axis": "towards a neighbouring P", "isotope": "17O", "quadrupole_coupling_size_MHz": 4.63, "highest_NQR_line_MHz": 1.37}, "O9": {"Vzz_1e21_V_per_m2": 7.54, "asymmetry": 0.03, "Vzz_axis": "towards a neighbouring P", "isotope": "17O", "quadrupole_coupling_size_MHz": 4.67, "highest_NQR_line_MHz": 1.4}, "O10": {"Vzz_1e21_V_per_m2": 13.2, "asymmetry": 0.44, "Vzz_axis": "at 26° to its shortest bond (to P)", "isotope": "17O", "quadrupole_coupling_size_MHz": 8.18, "highest_NQR_line_MHz": 2.37}, "O11": {"Vzz_1e21_V_per_m2": 13.4, "asymmetry": 0.43, "Vzz_axis": "at 26° to its shortest bond (to P)", "isotope": "17O", "quadrupole_coupling_size_MHz": 8.31, "highest_NQR_line_MHz": 2.41}, "O12": {"Vzz_1e21_V_per_m2": 10.1, "asymmetry": 0.08, "Vzz_axis": "towards a neighbouring P", "isotope": "17O", "quadrupole_coupling_size_MHz": 6.24, "highest_NQR_line_MHz": 1.87}, "O13": {"Vzz_1e21_V_per_m2": 9.46, "asymmetry": 0.02, "Vzz_axis": "towards a neighbouring P", "isotope": "17O", "quadrupole_coupling_size_MHz": 5.86, "highest_NQR_line_MHz": 1.76}}}, "ground_state": {"method": "r²SCAN", "program": "dft", "energy_above_hull_meV_per_atom": 0, "magnetic_order": "none"}, "notes_on_the_results": {"notes": ["By Löwdin's projections, O1's p orbital along the axis of Vzz holds 1.45 electrons, and the two across it 1.81 each on average; O10's p orbital along the axis of Vzz holds 1.47 electrons, and the two across it 1.80 each on average; O11's p orbital along the axis of Vzz holds 1.48 electrons, and the two across it 1.80 each on average. These counts move charge from anions to cations, so they compare only between sites with like neighbours, and to about 0.03 electron. In our tests such counts followed large changes of a gradient, but not always those of about 10%.", "Where the asymmetry is near 1, Vzz's sign and axis say little."]}, "run_times": {"this_property": ["r²SCAN single point with electric field gradients (72 atoms, 36 k-points): 42 s on 16 vCPUs (AMD EPYC).", "r²SCAN single point (72 atoms, 36 k-points): 83 s on 16 vCPUs (AMD EPYC).", "Together these used 33 vCPU-minutes."]}}